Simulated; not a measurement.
{"formula": "V6PtGa5", "space_group": "Immm", "property": "altermagnetism and spin splitting", "method": {"name": "r²SCAN", "program": "dft", "known_error": "Its classing of a given order agreed with a second analysis for all 137 antiferromagnets in our tests, so it is as sure as the calculated order and structure."}, "notes": ["In the calculated order, spins are opposed in all of the V2–V2 pairs at 2.65 Å and in all of the V1–V2 pairs at 2.70 Å. An element's sites are numbered as they come in the structure. The real crystal's pattern can be another.", "The values leave out spin–orbit coupling.", "The remaining notes are on the crystal's structure and ground state.", "r²SCAN can give a metal moments that are too large, or that the real one lacks, and can choose the wrong order.", "r²SCAN's large moments on V made several metals' volumes over 5% too large in our tests."], "values": {"is_altermagnet": false, "largest_spin_moment_within_a_sphere_μB": 1.63}, "structure": {"cell": {"a": 3.715, "b": 7.96, "c": 11.6}, "sites": [["V", "4g", 0, 0.2607, 0], ["V", "8l", 0, 0.2438, 0.3314], ["Pt", "2b", 0, 0.5, 0.5], ["Ga", "2c", 0.5, 0.5, 0], ["Ga", "4i", 0, 0, 0.1553], ["Ga", "4j", 0.5, 0, 0.3298]], "relaxed_in": "r²SCAN", "starting_structure": "a calculated one from the Alexandria database"}, "ground_state": {"method": "r²SCAN", "program": "dft", "energy_above_hull_meV_per_atom": 0, "magnetic_order": "antiferromagnetic"}, "notes_on_the_results": {"notes": ["It isn't an altermagnet, since an inversion takes one spin's atoms to the other's, which makes the two spins' bands the same at every k-point. None of the orders that were searched is one."]}}